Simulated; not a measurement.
{"formula": "CuCdAlTe3", "space_group": "Cm", "property": "Seebeck coefficient against doping and temperature", "of": {"carriers": "electrons"}, "method": {"name": "Boltzmann equation at a constant relaxation time, on r²SCAN's bands with spin–orbit coupling and without rVV10", "program": "The DFT code and BoltzTraP2 26.3.1", "known_error": "In our tests on 18 doped crystals with gaps under 1 eV in r²SCAN, it missed 76 measured coefficients by 24 μV/K in the median, and nine in ten by under 100."}, "notes": ["BoltzTraP2 interpolated the bands from 470 k-points that symmetry leaves distinct, and misses further points near the edges by about 1 meV.", "Each mass is that of one parabolic band with as many electrons and the same conductivity or Seebeck coefficient. Those are of the electrons alone, and count the undoped crystal's own among them.", "The values without an axis are for grains of all orientations side by side. In so low a symmetry the axes are the conductivity's principal ones, which are found anew at each doping and temperature.", "While one sign of carrier conducts, the coefficient depends on how the relaxation time changes with energy, and not on its length. The second set of values has scattering in proportion to the density of states, which in doped crystals missed measurements by more, nearly always falling short, and sometimes had the wrong sign.", "Doping only moves the Fermi level in the static crystal's bands, which is crude at 10²¹ per cm³. Phonon drag and polarons are left out, and whether the crystal can be so doped or so heated isn't calculated.", "The remaining notes are on the crystal's structure and ground state.", "r²SCAN+rVV10 puts Cu's and Ag's filled d levels too high, so such a compound's gap is typically 0.6 to 1.1 eV too narrow, and can close."], "caution": "Some of these results are doubtful; see the notes after them.", "values": {"net_doping_per_cm3": [1e+18, 1e+19, 1e+20, 1e+21], "seebeck_coefficient_microvolt_per_K": {"300 K": [-241, -102, -90, -24], "600 K": [-404, -242, -158, -51], "900 K": [-529, -353, -209, -77]}, "seebeck_coefficient_with_scattering_by_density_of_states_microvolt_per_K": {"300 K": [-181, -33, 21, -22], "600 K": [-279, -100, 12, -36], "900 K": [-365, -177, -34, -42]}, "seebeck_coefficient_by_axis_microvolt_per_K": {"best conducting": {"300 K": [-247, -115, -108, -28], "600 K": [-440, -281, -185, -55], "900 K": [-569, -393, -236, -78]}, "second": {"300 K": [-239, -96, -71, -4], "600 K": [-379, -212, -120, -25], "900 K": [-485, -306, -163, -60]}, "third": {"300 K": [-234, -87, -48, -12], "600 K": [-359, -188, -93, -52], "900 K": [-461, -280, -144, -103]}}, "conductivity_over_relaxation_time_1e18_per_ohm_m_s": {"300 K": [0.19, 1.6, 9.7, 62], "600 K": [0.14, 1.3, 9.0, 61], "900 K": [0.1, 0.99, 8.2, 59]}, "conductivity_over_relaxation_time_by_axis_1e18_per_ohm_m_s": {"best conducting": {"300 K": [0.24, 2.1, 17, 150], "600 K": [0.2, 1.9, 17, 150], "900 K": [0.18, 1.7, 16, 140]}, "second": {"300 K": [0.19, 1.6, 7.5, 22], "600 K": [0.13, 1.1, 6.3, 22], "900 K": [0.08, 0.74, 5.2, 22]}, "third": {"300 K": [0.15, 1.2, 4.4, 10], "600 K": [0.097, 0.79, 3.6, 11], "900 K": [0.054, 0.48, 2.9, 12]}}, "undoped_seebeck_coefficient_microvolt_per_K": {"600 K": -382, "900 K": -258}, "undoped_seebeck_coefficient_with_scattering_by_density_of_states_microvolt_per_K": {"600 K": -738, "900 K": -481}, "undoped_seebeck_coefficient_by_axis_microvolt_per_K": {"best conducting": {"600 K": -203, "900 K": -205}, "second": {"600 K": -489, "900 K": -268}, "third": {"600 K": -753, "900 K": -474}}, "undoped_conductivity_over_relaxation_time_1e18_per_ohm_m_s": {"600 K": 0.00041, "900 K": 0.017}, "undoped_conductivity_over_relaxation_time_by_axis_1e18_per_ohm_m_s": {"best conducting": {"600 K": 0.00067, "900 K": 0.031}, "second": {"600 K": 0.00034, "900 K": 0.012}, "third": {"600 K": 0.00022, "900 K": 0.007}}, "undoped_carriers_of_each_sign_per_cm3": {"600 K": 2100000000000000.0, "900 K": 1.1e+17}, "fermi_level_above_the_conduction_band_bottom_eV": {"300 K": [0.0, 0.11, 0.25, 0.5], "600 K": [-0.08, 0.05, 0.22, 0.5], "900 K": [-0.22, -0.04, 0.17, 0.49]}, "conductivity_mass_in_electron_masses": {"300 K": [0.15, 0.17, 0.29, 0.45], "600 K": [0.2, 0.22, 0.31, 0.46], "900 K": [0.27, 0.29, 0.34, 0.47]}, "seebeck_mass_in_electron_masses": {"300 K": [0.14, 0.17, 0.68, 0.8], "600 K": [0.25, 0.32, 0.71, 0.87], "900 K": [0.47, 0.52, 0.75, 0.89]}, "highest_power_factor_over_relaxation_time_1e10_W_per_m_K2_s": {"300 K": 10, "600 K": 28, "900 K": 47}, "doping_at_that_power_factor_per_cm3": {"300 K": 3e+20, "600 K": 3e+20, "900 K": 4e+20}, "seebeck_coefficient_at_that_power_factor_microvolt_per_K": {"300 K": -66, "600 K": -113, "900 K": -138}, "with_a_coefficient_of_at_least_100_microvolt_per_K": {"highest_power_factor_over_relaxation_time_1e10_W_per_m_K2_s": {"300 K": 1.8}, "doping_at_that_power_factor_per_cm3": {"300 K": 1e+19}, "seebeck_coefficient_at_that_power_factor_microvolt_per_K": {"300 K": -100}}, "gap_of_these_bands_eV": 0.92}, "structure": {"cell": {"a": 14.451, "b": 4.342, "c": 6.21, "beta": 115.33}, "sites": [["Cu", "2a", 0, 0, 0], ["Cd", "2a", 0.3326, 0, 0.3168], ["Al", "2a", 0.6598, 0, 0.6341], ["Te", "2a", 0.1513, 0, 0.8802], ["Te", "2a", 0.5046, 0, 0.2199], ["Te", "2a", 0.8347, 0, 0.606]], "relaxed_in": "r²SCAN+rVV10", "starting_structure": "a calculated one, made by putting other elements into a structure from the Materials Project or the Crystallography Open Database and relaxing it with the learned potential PET-OMat"}, "ground_state": {"method": "r²SCAN+rVV10", "program": "dft", "energy_above_hull_meV_per_atom": 16, "magnetic_order": "none"}, "notes_on_the_results": {"notes": ["The bands have a gap of 0.92 eV, against a gap of 1.01 eV without spin–orbit coupling.", "Within 0.3 eV of their bottom, the conduction bands have minima at Γ (one valley) and at a point near k = (1.27, 0, −0.32) (2 valleys, 0.18 eV higher). Here k is in the reciprocal axes of the conventional cell. Valleys with a barrier of under 15 meV between them count as one.", "The undoped values hang on the gap, and the coefficient above all on the assumption that electrons and holes have the same relaxation time. At 600 K they hold only for a perfect crystal, since a real one's defects can outnumber so few carriers. At 300 K the gap is too wide for the sums to give them.", "The highest power factor is sought among the dopings of 10¹⁷ to 10²¹ per cm³ that give the coefficient the carriers' own sign, and leave the Fermi level within 0.5 eV of the gap. At 300 K its coefficient is under 100 μV/K in size, so the carriers' own conduction of heat would leave a poor thermoelectric."]}, "run_times": {"this_property": ["r²SCAN single point, 2 runs (6 atoms): 11 s (48 k-points) and 22 s (243 k-points) on 4 vCPUs (AMD EPYC).", "r²SCAN single point with band energies, 2 runs (6 atoms, 48 k-points): 10 s (bands at 5 k-points) and 23 s (bands at 110 k-points) on 4 vCPUs (AMD EPYC).", "r²SCAN+SOC single point with band energies, 4 runs (6 atoms, 48 k-points): from 15 s (bands at 33 k-points) to 59 s (bands at 234 k-points) on 16 vCPUs (AMD EPYC), summing to 2.1 min.", "BoltzTraP2, band interpolation and Boltzmann transport (6 atoms, 10 bands, 470 irreducible k-points): 28 s on 4 vCPUs (AMD EPYC).", "BoltzTraP2, band interpolation and search for valleys (6 atoms, 10 bands, 470 irreducible k-points): 23 s on 4 vCPUs (AMD EPYC).", "Together these used 42 vCPU-minutes."]}}